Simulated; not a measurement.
{"formula": "Mg3ZnIn2", "space_group": "P4/mmm", "property": "surface energy and work function", "of": {"face": "(1 0 0)", "terminations": ["Mg (out of 3 Mg), with 2 In (out of ZnIn2) at 1.58 Å and 3 Mg at 3.16 Å beneath it as cut", "Zn (out of ZnIn2), with 2 Mg (out of 3 Mg) at 1.58 Å and ZnIn2 at 3.16 Å beneath it as cut"]}, "method": {"name": "r²SCAN on a slab", "program": "dft", "known_error": "In our r²SCAN tests, work functions were 0.2 eV too low on average and up to 0.7 (37 faces of 16 crystals), and five elements' mean surface energies within 21% of measurement; compounds' are untested."}, "notes": ["The surface stress is rough: in our test on one face of a metal, it went from 0.8 to 1.9 N/m with the mesh and the thickness.", "The cut isn't flat, but goes round some atoms.", "The slab's two sides differ, so its energy and stress are their means, and any pair of numbers is in the order of the terminations.", "The slab is bare and stoichiometric. A learned potential (PET-OMat) chose its cut and starting positions, from which r²SCAN relaxed it, with its middle held. A reconstruction may have been missed, and no other thickness was tried."], "structure": {"cell": {"a": 3.157, "c": 12.618}, "sites": [["Mg", "1a", 0, 0, 0], ["Mg", "2g", 0, 0, 0.3596], ["Zn", "1d", 0.5, 0.5, 0.5], ["In", "2h", 0.5, 0.5, 0.1778]], "relaxed_in": "r²SCAN", "starting_structure": "a calculated one from the Alexandria database", "slab": {"atoms": 30, "thickness_A": 15.8, "surface_cell": {"a": 3.16, "b": 12.62, "gamma": 90.0}}}, "values": {"mean_surface_energy_J_per_m2": 0.71, "work_function_eV": [3.73, 4.01], "mean_tensile_surface_stress_averaged_over_directions_N_per_m": 0.9, "outer_atoms_move_out_from_slab_middle_A": [{"Mg": -0.18}, {"Zn": -0.51}]}, "ground_state": {"method": "r²SCAN", "program": "dft", "energy_above_hull_meV_per_atom": 37, "magnetic_order": "none"}, "notes_on_the_results": {"notes": ["The cut breaks 20.1 Mg–In (3.17 to 3.20 Å), 10.0 Mg–Zn (2.85 Å), 7.5 Mg–Mg (3.16 Å), 5.0 In–In (3.16 Å) and 2.5 Zn–Zn (3.16 Å) bonds per nm², for the two new faces together.", "Another cut of this face gives 0.69 J/m²."]}, "run_times": {"this_property": ["The learned potential PET-OMat, first guess at the structure, which DFT may not use (6 atoms): 8 s on 4 vCPUs (AMD EPYC).", "The learned potential PET-OMat, screening and relaxations of candidate slabs, 3 runs (at most 112 atoms): from 26 s (1 face) to 5.2 min (14 faces) on 16 vCPUs (AMD EPYC), summing to 7.1 min.", "r²SCAN relaxation in a fixed cell, 4 runs (cell with vacuum): from 16 s (12 atoms, 72 k-points, 4 steps) to 90 s (60 atoms, 24 k-points, 7 steps) on 16 vCPUs, summing to 3.3 min.", "r²SCAN relaxation in a fixed cell, 2 runs (6 atoms, 144 k-points, cell with vacuum, 4 steps): 38 to 40 s each on 4 vCPUs (Intel Xeon).", "r²SCAN single point, 6 runs: from 10 s (12 atoms, 162 k-points, cell with vacuum) to 2.1 min (60 atoms, 54 k-points, cell with vacuum) on 16 vCPUs, summing to 3.9 min.", "r²SCAN single point, 5 runs (6 atoms): from 29 s (324 k-points, cell with vacuum) to 64 s (1,872 k-points) on 4 vCPUs (Intel Xeon), summing to 3.3 min.", "Together these used 4.1 vCPU-hours.", "These runs were for 6 cuts of its faces together."]}}